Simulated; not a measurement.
{"formula": "C8H10N4", "space_group": "P2_1/c", "property": "band gap", "method": {"name": "HSE06, without phonons or spin–orbit coupling, but for the values that name the coupling", "program": "dft", "known_error": ""}, "notes": ["HSE06's band edges were sought on its k-mesh, at points where the ground state's bands lie at or near their edges, and where its own levels pointed to a narrower gap. So a place that symmetry doesn't fix is usually taken from those bands, and is only rough.", "Coordinates of k are in the reciprocal axes of the conventional cell."], "structure": {"cell": {"a": 4.96, "b": 7.568, "c": 9.628, "beta": 100.12}, "sites": [["C", "4e", 0.0718, 0.1186, 0.4035], ["C", "4e", 0.1553, 0.5089, 0.1371], ["C", "4e", 0.2254, 0.1096, 0.5382], ["C", "4e", 0.317, 0.5166, 0.2828], ["H", "4e", -0.0177, 0.5918, 0.3638], ["H", "4e", 0.1285, 0.2144, 0.3304], ["H", "4e", 0.2804, 0.5791, 0.486], ["H", "4e", 0.397, 0.1992, 0.5664], ["H", "4e", 0.3628, 0.5866, 0.7687], ["N", "4e", 0.1896, 0.5908, 0.3817], ["N", "4e", 0.4329, 0.5399, 0.6826]], "relaxed_in": "r²SCAN+rVV10", "starting_structure": "a measured one from the Crystallography Open Database"}, "values": {"band_gap_eV": 3.89, "gap_type": "indirect", "valence_top_at": "zone-boundary point k = (0.5, 0, 0)", "conduction_bottom_at": "near k = (0.37, 0, −0.44)", "least_direct_gap_eV": 3.98, "least_direct_gap_at": "near k = (0.44, 0, −0.6)", "band_gap_with_spin_orbit_eV": 3.89}, "ground_state": {"method": "r²SCAN+rVV10", "program": "dft", "energy_above_hull_meV_per_atom": 131, "band_gap_eV": 3.07, "magnetic_order": "none"}, "notes_on_the_results": {"notes": ["Spin–orbit coupling doesn't change the gap in r²SCAN on this structure, and so is taken not to change HSE06's.", "The remaining notes are on the crystal's structure and ground state.", "Its volume ends 8% smaller than in the measured structure from which it began. The calculation leaves out thermal and zero-point expansion."]}, "run_times": {"this_property": ["HSE06 single point with band energies (44 atoms, 16 k-points, bands at 6 k-points): 16 s on 16 vCPUs (AMD EPYC).", "r²SCAN single point (44 atoms, 30 k-points): 12 s on 4 vCPUs (AMD EPYC).", "r²SCAN single point (44 atoms, 108 k-points): 7 s on 16 vCPUs (AMD EPYC).", "r²SCAN single point with band energies, 3 runs (44 atoms, 30 k-points): from 7 s (bands at 37 k-points) to 10 s (bands at 77 k-points) on 16 vCPUs (AMD EPYC), summing to 26 s.", "r²SCAN+SOC single point with band energies (44 atoms, 30 k-points, with a search for the band edges over many further k-points): 14 s on 16 vCPUs (AMD EPYC).", "Together these used 18 vCPU-minutes.", "Of these, the runs added for a study of the band edges with spin–orbit coupling (methods run: r²SCAN, r²SCAN+SOC) used 13 vCPU-minutes.", "A calculation may also rest on runs that weren't added for it."]}}